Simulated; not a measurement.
{"formula": "Cu3TcBr2F6", "space_group": "C2/m", "property": "band gap", "method": {"name": "HSE06, without phonons or spin–orbit coupling", "program": "dft", "known_error": "In our tests HSE06 and r²SCAN disagreed on which magnets are half-metals, as on Co₂MnSi and Co₂FeSi, and we have no test of one spin's gap against measurement."}, "notes": ["HSE06 exaggerates a metal's splitting of the spins, and can make a half-metal of one that really has no such gap, or no moments.", "The calculation keeps the crystal's symmetry, so it could miss a gap that needs orbitals or charges to order, or atoms to pair.", "Spin–orbit coupling, which is left out, can open a gap in a partly filled 4d or 5d shell.", "The remaining notes are on the crystal's structure and ground state.", "r²SCAN binds monovalent Cu in halides too weakly against divalent Cu and the metal, by 0.3 to 0.5 eV for each Cu atom in our tests against measurement. So it makes the real CuCl, CuBr and CuI unstable, and halides with less Cu too stable.", "Without a U, r²SCAN can turn an insulating oxide or halide with moments into a metal.", "r²SCAN can give a metal moments that are too large, or that the real one lacks, and can choose the wrong order."], "structure": {"cell": {"a": 15.224, "b": 5.594, "c": 5.104, "beta": 97.87}, "sites": [["Cu", "2a", 0, 0, 0], ["Cu", "4f", 0.25, 0.25, 0.5], ["Tc", "2d", 0, 0.5, 0.5], ["Br", "4i", 0.1901, 0, 0.1683], ["F", "4i", 0.3804, 0, 0.5857], ["F", "8j", 0.0339, 0.2493, 0.7616]], "relaxed_in": "r²SCAN", "starting_structure": "a calculated one from the Alexandria database"}, "values": {"band_gap_eV": 0.0, "gap_of_one_spin_eV": 1.73}, "ground_state": {"method": "r²SCAN", "program": "dft", "energy_above_hull_meV_per_atom": 58, "band_gap_eV": 0.0, "magnetic_order": "ferrimagnetic"}, "notes_on_the_results": {"notes": ["It is a half-metal in HSE06: the minority spin has a gap of 1.73 eV, with the Fermi level about 0.1 eV above the gap's lower edge.", "In r²SCAN it is a half-metal too.", "The remaining notes are on the crystal's structure and ground state.", "The ground state's Fermi level lies about 0.3 eV below a gap of about 1.2 eV, with 1 hole between them for every 12 atoms."]}, "run_times": {"this_property": ["HSE06 single point with band energies, 2 runs (12 atoms, 75 k-points, bands at 11 k-points, spin-polarised): 2.1 to 3.5 min each on 16 vCPUs (Intel Xeon).", "PBEsol+U single point, 6 runs (12 atoms, 15 k-points, spin-polarised): 3 to 4 s each on 4 vCPUs (AMD EPYC), summing to 23 s.", "PBEsol+U search for the lowest filling of the orbitals (12 atoms, 15 k-points, spin-polarised, light settings): 8 s on 4 vCPUs (AMD EPYC).", "Together these used 91 vCPU-minutes."]}}